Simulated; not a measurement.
{"formula": "Nb3Mo2", "space_group": "I4/mmm", "property": "plasma frequency and Fermi velocity", "method": {"name": "r²SCAN", "program": "The DFT code and BoltzTraP2 26.3.1", "known_error": "In our tests on 28 metals, its plasma frequencies missed the measured ones by 13% in the median and were mostly too high, most of all in the magnets Fe and FeSn, at 1.7 and 2.6 times the measured."}, "notes": ["BoltzTraP2 interpolated the bands from 1624 irreducible k-points. The sums over the Fermi surface are at 300 K, without spin–orbit coupling. The plasma frequency is Drude's, unscreened. All electrons are taken to have one mean free path λ, which isn't calculated. Correlations that make electrons heavier are left out."], "structure": {"cell": {"a": 3.231, "c": 16.217}, "sites": [["Nb", "2a", 0, 0, 0], ["Nb", "4e", 0, 0, 0.1959], ["Mo", "4e", 0, 0, 0.4]], "relaxed_in": "r²SCAN", "starting_structure": "a calculated one from the Alexandria database"}, "values": {"plasma_frequency_eV": 7.34, "rms_fermi_velocity_1e5_m_per_s": 7.48, "resistivity_times_mean_free_path_1e-16_ohm_m2": 7.1, "lowest_plasma_frequency_eV": 6.4, "highest_plasma_frequency_eV": 7.76, "resistivity_times_mean_free_path_along_best_axis_1e-16_ohm_m2": 6.35, "resistivity_times_mean_free_path_along_worst_axis_1e-16_ohm_m2": 9.31}, "ground_state": {"method": "r²SCAN", "program": "dft", "energy_above_hull_meV_per_atom": 0, "magnetic_order": "none"}, "notes_on_the_results": {"notes": ["The plasma frequency is 7.76 eV in the ab plane and 6.40 along c, with a root mean square of 7.34.", "The resistivity times λ is 6.35 × 10⁻¹⁶ Ω m² in the ab plane and 9.31 along c, with a harmonic mean of 7.10."]}, "run_times": {"this_property": ["r²SCAN single point with band energies, 5 runs (5 atoms, 576 k-points): from 6 s (bands at 87 k-points) to 13 s (bands at 320 k-points) on 4 vCPUs (AMD EPYC), summing to 52 s.", "r²SCAN single point with band energies, 2 runs (5 atoms, 576 k-points): 7 s (bands at 528 k-points) and 15 s (bands at 1,624 k-points) on 16 vCPUs (AMD EPYC).", "BoltzTraP2, band interpolation and Boltzmann transport, 4 runs (5 atoms, 9 bands): from 9 s (87 irreducible k-points) to 25 s (1,624 irreducible k-points) on 4 vCPUs (AMD EPYC), summing to 54 s.", "Together these used 13 vCPU-minutes."]}}